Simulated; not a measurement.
{"formula": "CrTe2", "space_group": "P-3m1", "property": "relaxed structure and ground state", "method": {"name": "rVV10", "program": "VASP 6.6.1", "in_general": "The crystal is relaxed with density functional theory in VASP, a plane-wave PAW code, using rVV10, a nonlocal van der Waals functional, with spin. DFT starts from a learned potential's guess (PET-MAD or PET-OMat) where that lies near the starting structure, and from the starting structure too where the guess goes far. A few collinear magnetic orders are tried wherever a moment survives, and the relaxation keeps the starting symmetry unless such an order lowers it. All this is at 0 K, for perfectly ordered crystals, without zero-point energy, spin–orbit coupling or a Hubbard U. VASP gives the energies, forces and stresses, and our own optimiser moves the atoms and the cell, with the stress corrected for the finite cutoff.", "caveats": ["This functional's exchange is a GGA's, which makes a magnetic insulator's gap far too narrow, or closes it. In our test rev-vdW-DF2 gave NiCl₂ 1.0 eV, where HSE06 gave 4.2.", "The ground state's runs didn't search the filling of the open d or f shell, so a state of lower energy, perhaps with a gap, may have been missed."]}, "notes": ["This functional's exchange is a GGA's, which makes a magnetic insulator's gap far too narrow, or closes it. In our test rev-vdW-DF2 gave NiCl₂ 1.0 eV, where HSE06 gave 4.2."], "values": {"volume_Å3_per_atom": 26.83, "density_g_per_cm3": 6.34, "formation_energy_eV_per_atom": -0.123, "band_gap_eV": 0.0, "magnetic_order": "ferromagnetic", "net_spin_moment_μB_per_formula_unit": 2.46, "largest_atomic_spin_moment_μB": 2.68}, "structure": {"cell": {"a": 3.878, "c": 6.179}, "sites": [["Cr", "1a", 0, 0, 0], ["Te", "2d", "1/3", "2/3", 0.2523]], "relaxed_in": "rVV10", "starting_structure": "a calculated one from the Materials Project", "before_relaxation": {"space_group": "P-3m1", "cell": {"a": 3.863, "c": 6.2}, "sites": [["Cr", "1a", 0, 0, 0], ["Te", "2d", "1/3", "2/3", 0.2479]]}}, "notes_on_the_results": {"notes": ["Relaxed CrTe₂: space group P-3m1, 3 atoms in the primitive cell, 26.83 Å³ per atom, 6.34 g/cm³", "Neighbours: Cr has 6 Te at 2.73 Å [CrTe₆ octahedron]. Te has 3 Cr at 2.73 Å. The shortest Cr–Cr distance is 3.88 Å.", "The strongest bonds, judged by their lengths, form layers, and the shortest contact between those is Te–Te at 3.79 Å.", "Formation energy: −0.123 eV per atom, from antiferromagnetic bcc Cr (space group Im-3m) and trigonal Te (space group P3_121).", "Magnetism: ferromagnetic, with a net moment of 2.46 μB per formula unit (μ₀M = 0.357 T). The moments within atomic spheres, whose radii are about 0.4 of each atom's shortest bond and so grow with it, are Cr 2.68, Te −0.14 μB.", "This is the lowest state found from eight collinear starts. On the structure relaxed from parallel spins, rougher runs with fewer k-points give the states these energies in meV per Cr, by the share of Cr–Cr pairs that are opposed: parallel, 0; none at 3.86 Å, all at 6.22 Å and none at 6.68 Å, +8.9; 1/3 at 3.86 Å, none at 6.22 Å and 2/3 at 6.68 Å, +46; 2/3 at 3.86 Å, none at 6.22 Å and 2/3 at 6.68 Å, +55. With each relaxed and with the full k-points, the best other state lies 16.9 meV per Cr higher. The list leaves out further states, from +58 up.", "Band gap (rVV10): none, so it is a metal. The density of states at the Fermi level, averaged over about 0.1 eV, is 0.53 per eV per atom. Its spin polarisation is 44%, in favour of the majority spin."]}, "run_times": {"this_calculation": ["VASP, rVV10 single point, 12 runs: from 22 s (3 atoms, 320 k-points, light settings) to 16 min (6 atoms, 400 k-points, spin-polarised) on 16 vCPUs, summing to 32 min.", "The learned potential PET-OMat, finite-difference Hessian to precondition DFT's relaxation, 5 runs: from 9 s (3 atoms) to 9 s (6 atoms) on 4 vCPUs (AMD EPYC), summing to 45 s.", "VASP, rVV10 relaxation, 5 runs (spin-polarised): from 3.3 min (3 atoms, 288 k-points, 4 steps) to 67 min (6 atoms, 400 k-points, 5 steps) on 16 vCPUs, summing to 91 min.", "VASP, rVV10 single point with band energies (3 atoms, 1,764 k-points, bands at 190 k-points, spin-polarised): 2.0 min on 16 vCPUs (Intel Xeon).", "Together these used 33 vCPU-hours."]}}